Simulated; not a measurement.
{"formula": "TaV4B6", "space_group": "Cmmm", "property": "surface energy and work function", "of": {"face": "(1 3 1)", "termination": "B, with VB2 at 0.17 Å beneath it as cut"}, "method": {"name": "r²SCAN on a slab", "program": "dft", "known_error": "In our r²SCAN tests, work functions were 0.2 eV too low on average and up to 0.7 (37 faces of 16 crystals), and five elements' mean surface energies within 21% of measurement; compounds' are untested."}, "notes": ["The surface stress is rough: in our test on one face of a metal, it went from 0.8 to 1.9 N/m with the mesh and the thickness.", "The cut breaks 27.0 V–V (2.72 to 3.11 Å), 24.9 V–B (2.23 to 2.28 Å), 12.5 Ta–B (2.35 to 2.44 Å), 6.2 B–B (1.78 to 1.81 Å), 4.2 Ta–Ta (3.01 to 3.11 Å) and 4.2 Ta–V (2.94 Å) bonds per nm², for the two new faces together.", "The slab is bare and stoichiometric. A learned potential (PET-OMat) chose its cut and starting positions, from which r²SCAN relaxed it. A reconstruction may have been missed, and no other thickness was tried.", "The values leave out spin–orbit coupling."], "structure": {"cell": {"a": 3.006, "b": 21.34, "c": 3.106}, "sites": [["Ta", "2a", 0, 0, 0], ["V", "4i", 0, 0.3815, 0], ["V", "4j", 0, 0.1957, 0.5], ["B", "4i", 0, 0.2737, 0], ["B", "4j", 0, 0.0883, 0.5], ["B", "4j", 0, 0.4563, 0.5]], "relaxed_in": "r²SCAN", "starting_structure": "a calculated one from the Open Quantum Materials Database", "slab": {"atoms": 55, "thickness_A": 10.3, "surface_cell": {"a": 4.32, "b": 11.21, "gamma": 96.1}}}, "values": {"surface_energy_J_per_m2": 3.06, "work_function_eV": 4.65, "tensile_surface_stress_averaged_over_directions_N_per_m": 3.7, "outer_atoms_move_out_from_slab_middle_A": {"B": -0.04}}, "ground_state": {"method": "r²SCAN", "program": "dft", "energy_above_hull_meV_per_atom": 18, "magnetic_order": "none"}, "run_times": {"this_property": ["The learned potential PET-OMat, first guess at the structure, which DFT may not use (11 atoms): 9 s on 4 vCPUs (AMD EPYC).", "The learned potential PET-OMat, screening and relaxations of candidate slabs, 3 runs (at most 112 atoms): from 28 s (1 face) to 4.6 min (15 faces) on 16 vCPUs (AMD EPYC), summing to 6.0 min.", "r²SCAN relaxation in a fixed cell, 3 runs (cell with vacuum): from 15 s (11 atoms, 144 k-points, 5 steps) to 86 s (55 atoms, 36 k-points, 6 steps) on 16 vCPUs (Intel Xeon), summing to 2.8 min.", "r²SCAN single point, 5 runs: from 11 s (11 atoms, 2,268 k-points) to 59 s (55 atoms, 65 k-points, cell with vacuum) on 16 vCPUs, summing to 3.0 min.", "r²SCAN single point (11 atoms, 324 k-points, cell with vacuum): 47 s on 4 vCPUs (Intel Xeon).", "Together these used 3.2 vCPU-hours.", "These runs were for 3 cuts of its faces together."]}}